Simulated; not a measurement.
{"formula": "KYSiS4", "space_group": "P2_1", "property": "lattice thermal conductivity", "of": {"temperature_K": 600}, "method": {"name": "the phonons' Boltzmann equation with three-phonon, four-phonon and isotope scattering, and wave-like tunnelling between branches, on forces from r²SCAN", "program": "The DFT code, phono3py 4.13 and FourPhonon 1.3, with our own scripts for the force constants", "known_error": "In our test of r²SCAN near 300 K on 7 crystals with such strongly damped phonons, it was typically a factor of 1.4 from the measured value, and mostly too low."}, "notes": ["The crystal is taken as perfectly ordered, and any mixing of its elements on one kind of site, as in a solid solution, would usually lower the conductivity, and greatly if their masses differ widely.", "The conductivity is a mean over directions, for the perfect lattice as it is at 0 K, whether or not that survives to this temperature.", "The force constants were fitted to the forces in 142 randomly displaced supercells, with Born charges found by perturbation theory with r²SCAN.", "The strongest bonds set the cubic forces' share, which says little of a loosely held atom.", "The carriers' medians are weighted by the heat that each mode carries, and that of the free path needn't be the product of the other two. These medians follow whichever modes still carry the heat, so more scattering can raise them.", "The carriers' speed along a direction is only its part that way, and the figures that name no direction are of the mean.", "Branches are counted from the lowest at each wavevector.", "The phonons' mesh has 567 wavevectors, and a listed mode's share of the heat is that of all its equivalent wavevectors together. The modes nearest Γ also stand for the longer waves that the mesh misses, so their shares, and those of the lowest frequencies, depend on the mesh. The four-phonon rates are sampled at random, so the lifetime and share of a mode that is scattered mostly that way can be far off.", "Tunnelling between branches is in the conductivity, and is left out of the shares of the heat and of the medians.", "An element's sites are numbered in the order in which the structure lists them.", "Wavevectors q are in the reciprocal axes of the conventional cell.", "The remaining notes are on the crystal's structure and ground state.", "The gap in r²SCAN is typically 20 to 30% too narrow, by our tests."], "caution": "Some of these results are doubtful; see the notes after them.", "structure": {"cell": {"a": 6.408, "b": 6.622, "c": 8.594, "beta": 107.49}, "sites": [["K", "2a", 0.232, 0, 0.4353], ["Y", "2a", 0.2702, 0.0217, 0.9499], ["Si", "2a", 0.2785, 0.4846, 0.1751], ["S", "2a", 0.0791, 0.4311, 0.9324], ["S", "2a", 0.0816, 0.4856, 0.3308], ["S", "2a", 0.4759, 0.7489, 0.2018], ["S", "2a", 0.4814, 0.7526, 0.7783]], "relaxed_in": "r²SCAN", "starting_structure": "a calculated one from the Materials Project"}, "values": {"conductivity_W_per_m_K": 0.67, "conductivity_by_axis_W_per_m_K": {"a": 0.86, "b": 0.8, "c": 0.41}, "principal_conductivities_W_per_m_K": [0.34, 0.8, 0.87], "isotopically_pure_conductivity_W_per_m_K": 0.67, "conductivity_in_100_nm_grains_W_per_m_K": 0.61, "conductivity_by_axis_within_one_100_nm_grain_W_per_m_K": {"a": 0.79, "b": 0.74, "c": 0.37}, "frequency_below_which_heat_is_carried_in_100_nm_grains_cm-1": {"50%": 41, "90%": 197}, "percent_of_heat_by_the_lowest_three_branches_in_100_nm_grains": 76, "lattice_thermal_diffusivity_mm2_per_s": 0.42, "isochoric_heat_capacity_MJ_per_m3_K": 1.61, "heat_carriers": {"median_free_path_nm": 6.4, "median_speed_km_per_s": 2.4, "median_lifetime_ps": 2.3, "percent_of_heat_capacity_that_carries_half_the_heat": 0.77}, "heat_carriers_along_the_best_direction": {"median_speed_km_per_s": 1.9, "median_lifetime_ps": 2.3, "percent_of_heat_capacity_that_carries_half_the_heat": 0.42}, "heat_carriers_along_the_worst_direction": {"median_speed_km_per_s": 1.5, "median_lifetime_ps": 4.4, "percent_of_heat_capacity_that_carries_half_the_heat": 0.2}, "frequency_below_which_heat_is_carried_cm-1": {"50%": 39, "90%": 184}, "percent_of_heat_by_frequency_cm-1": {"0 to 50": 63, "50 to 100": 20, "100 to 150": 4, "150 to 200": 4, "200 to 250": 2, "250 to 300": 2, "300 to 350": 0, "over 350": 5}, "percent_of_heat_by_branch": {"1": 24, "2": 28, "3": 27, "4": 1, "5": 1, "6": 1, "7 to 42": 19}, "modes_that_carry_the_most_heat": [{"branch": 3, "at": "q = (1/9, 0, 0)", "equivalent_wavevectors": 2, "frequency_cm-1": 30, "speed_km_per_s": 5.1, "lifetime_ps": 11, "percent_of_heat": 4.9}, {"branch": 3, "at": "q = (0, 1/9, 0)", "equivalent_wavevectors": 2, "frequency_cm-1": 28, "speed_km_per_s": 4.8, "lifetime_ps": 8.2, "percent_of_heat": 3.0}, {"branch": 2, "at": "q = (1/9, 1/9, 0)", "equivalent_wavevectors": 4, "frequency_cm-1": 25, "speed_km_per_s": 3.0, "lifetime_ps": 9.8, "percent_of_heat": 2.6}, {"branch": 3, "at": "q = (1/9, 1/9, 0)", "equivalent_wavevectors": 4, "frequency_cm-1": 38, "speed_km_per_s": 4.5, "lifetime_ps": 4.0, "percent_of_heat": 2.3}, {"branch": 3, "at": "q = (0, 1/9, 1/7)", "equivalent_wavevectors": 4, "frequency_cm-1": 31, "speed_km_per_s": 4.0, "lifetime_ps": 4.2, "percent_of_heat": 1.9}, {"branch": 2, "at": "q = (0, 1/9, 0)", "equivalent_wavevectors": 2, "frequency_cm-1": 15, "speed_km_per_s": 2.6, "lifetime_ps": 15, "percent_of_heat": 1.7}, {"branch": 2, "at": "q = (1/9, 1/9, −1/7)", "equivalent_wavevectors": 4, "frequency_cm-1": 28, "speed_km_per_s": 3.1, "lifetime_ps": 5.8, "percent_of_heat": 1.6}, {"branch": 3, "at": "q = (1/9, 1/9, −1/7)", "equivalent_wavevectors": 4, "frequency_cm-1": 41, "speed_km_per_s": 4.5, "lifetime_ps": 2.6, "percent_of_heat": 1.6}], "heat_capacity_weighted_anharmonic_linewidth_percent_of_frequency": 6.6, "cubic_forces_at_classical_thermal_displacements_percent_of_harmonic": 24, "four_phonon_percent_of_heat_carrying_phonons_scattering": 18, "tunnelling_percent_of_conductivity": 32}, "ground_state": {"method": "r²SCAN", "program": "dft", "energy_above_hull_meV_per_atom": 0, "magnetic_order": "none"}, "notes_on_the_results": {"notes": ["The direction of the lowest principal value lies 3° from the normal to a and b.", "The conductivity would be 19% higher without four-phonon scattering, and unchanged in the relaxation-time approximation.", "Our own correction for the longest sound waves, which phono3py's mesh samples poorly, gives 10% of the conductivity.", "The grains' walls are taken to scatter every phonon. The conductivity in grains includes 0.21 W/(m K) of tunnelling, which was calculated again with the walls' scattering added to the modes' widths. The values by axis within one grain include tunnelling.", "Tunnelling isn't calculated again for the mean values without four-phonon scattering and with one isotope of each element, but is held at 0.21 W/(m K).", "By the fitted force constants, the lowest optical mode at Γ is 71 cm⁻¹, with 87% of its kinetic energy on K; and the lowest mode of the waves that double the cell, at q = (0, 0, 1/2), is 24 cm⁻¹, moving the atoms mostly along b, with 48% of its kinetic energy on S (13% on S1 and 12% on S3), 38% on Y and 11% on Si. Under 40 cm⁻¹ the fit can be off by tens of cm⁻¹, and can hide a weak instability. A mode can be low because its atoms are heavy, so these shares needn't show which atom is held most loosely.", "At 600 K its phonons are strongly damped. Heat then also shifts their frequencies, which is left out, and can change the value by a third or more.", "A separate calculation of its harmonic spectrum, by frozen waves, found no imaginary mode at its own wavevectors."]}, "run_times": {"this_property": ["Drawing of randomly displaced supercells: 2 s on 4 vCPUs (AMD EPYC).", "r²SCAN single point, 132 runs: from 6 s (56 atoms, 4 k-points) to 20 s (70 atoms, 2×2×2 k-mesh) on 16 vCPUs (AMD EPYC), summing to 24 min.", "r²SCAN single point, 14 runs (42 atoms, 6 k-points): 18 to 24 s each on 4 vCPUs (AMD EPYC), summing to 4.8 min.", "r²SCAN DFPT permittivity and Born charges with their ground state (14 atoms, 30 k-points, further k-points of its own for the field's response): 25 s on 16 vCPUs (AMD EPYC).", "phono3py and FourPhonon, phonon Boltzmann transport with three-phonon scattering and randomly sampled four-phonon processes, after a fit of force constants to given forces (14 atoms, 567 three-phonon q-points): 7.2 min on 16 vCPUs (AMD EPYC).", "Together these used 8.9 vCPU-hours."]}}